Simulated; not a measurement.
{"formula": "Sc3Zr3IrTe2", "space_group": "P-62m", "property": "relaxed structure and formation energy", "method": {"name": "r²SCAN", "program": "dft", "known_error": "On compounds other than oxides and halides in our tests, it missed measured formation enthalpies by 0.06 eV per atom and volumes by 1.6% on average. Its competing phases and elements may have used any of our builds. Put on one zero, their energies agreed within 0.13 meV per atom in nine of ten, but about one magnetic run in fifty ended in another state."}, "notes": ["A learned potential took the relaxation's first steps, and DFT finished it. No distortion of lower symmetry was looked for, except any that an order of spins or orbitals brings, so the crystal may be unstable against one.", "The values with spin–orbit coupling rest on a further run, with no atom moved. All the others leave it out.", "The hull is built from a list of measured and predicted phases of these elements, in the same method. Most of those were relaxed by a learned potential and then loosely by DFT, which in a few left the potential's cell as it was.", "In our tests the cohesive energies of 22 transition metals missed by 0.4 eV per atom on average, and a compound carries its elements' errors in proportion.", "The states at the Fermi level are averaged over about 0.1 eV.", "Our list of phases has no other structure of this formula, so none was compared."], "structure": {"cell": {"a": 7.872, "c": 3.707}, "sites": [["Sc", "3f", 0.3984, 0, 0], ["Zr", "3g", 0.7537, 0, 0.5], ["Ir", "1a", 0, 0, 0], ["Te", "2d", "1/3", "2/3", 0.5]], "relaxed_in": "r²SCAN", "before_relaxation": {"source": "a calculated one from the Open Quantum Materials Database", "space_group": "P-62m", "cell": {"a": 7.888, "c": 3.686}, "sites": [["Sc", "3f", 0.3977, 0, 0], ["Zr", "3g", 0.7508, 0, 0.5], ["Ir", "1a", 0, 0, 0], ["Te", "2d", "1/3", "2/3", 0.5]]}}, "values": {"formation_energy_eV_per_atom": -0.854, "energy_above_hull_meV_per_atom": 21, "cohesive_energy_eV_per_atom": 5.39, "band_gap_eV": 0.0, "states_at_fermi_level_per_eV_per_atom": 0.68, "unenhanced_sommerfeld_coefficient_mJ_per_K2_per_mol_of_atoms": 1.61, "density_g_per_cm3": 7.15, "volume_Å3_per_atom": 22.1, "magnetic_order": "none", "formation_energy_with_spin_orbit_eV_per_atom": -0.851, "band_gap_with_spin_orbit_eV": 0.0, "states_at_fermi_level_with_spin_orbit_per_eV_per_atom": 0.7, "dimensions_of_bonding": 3, "is_polar": false, "nearest_neighbours_Å": {"Zr–Ir": 2.68, "Zr–Te": 3.03, "Sc–Te": 3.04}, "neighbours": {"Sc": "4 Te at 3.04 Å, 1 Ir at 3.14 Å and 6 Zr (4 at 3.31 and 2 at 3.36 Å)", "Zr": "2 Ir at 2.68 Å (87° apart), 2 Te at 3.03 Å, 6 Sc (4 at 3.31 and 2 at 3.36 Å) and 4 Zr (2 at 3.36 and 2 at 3.71 Å)", "Ir": "6 Zr at 2.68 Å and 3 Sc at 3.14 Å", "Te": "3 Zr at 3.03 Å and 6 Sc at 3.04 Å"}, "shortest_distances_of_other_pairs_Å": {"Sc–Sc": 3.71, "Ir–Ir": 3.71}, "lowest_mixture_of_other_formulas": [{"formula": "ScTe", "space_group": "P6_3/mmc", "share_of_atoms": 0.444, "formation_energy_eV_per_atom": -1.342, "structure_is_from": "the Materials Project"}, {"formula": "ScZrIr", "space_group": "Pnma", "share_of_atoms": 0.333, "formation_energy_eV_per_atom": -0.838, "structure_is_by_analogy": true}, {"formula": "Zr", "share_of_atoms": 0.222}], "energy_above_that_mixture_meV_per_atom": 21}, "notes_on_the_results": {"notes": ["Through its 4 Te, Sc shares edges with 6 Sc, and corners with 8 Sc (Sc–Te–Sc 133°). That count leaves out Zr and Ir.", "The formation energy is relative to hcp Sc (ferromagnetic in r²SCAN, unlike the real metal; the moments lower that metal by about 40 meV per Sc atom), ω-Zr (lower in r²SCAN than its usual form), fcc Ir and trigonal Te.", "No lower state came from starting with parallel or opposed spins."]}, "run_times": {"relaxation_and_ground_state": ["The learned potential PET-MAD, first guess at the structure, which DFT may not use (9 atoms): 12 s on 4 vCPUs (AMD EPYC).", "r²SCAN single point, 8 runs (9 atoms): from 11 s (250 k-points, light settings) to 36 s (250 k-points, spin-polarised, light settings) on 4 vCPUs (AMD EPYC), summing to 3.0 min.", "r²SCAN single point, 4 runs (18 atoms, spin-polarised, light settings): from 14 s (5×5×5 k-mesh) to 46 s (180 k-points) on 16 vCPUs (AMD EPYC), summing to 2.0 min.", "r²SCAN relaxation (9 atoms, 250 k-points, 6 steps): 35 s on 4 vCPUs (AMD EPYC).", "r²SCAN relaxation (9 atoms, 637 k-points, 4 steps): 14 s on 16 vCPUs (AMD EPYC).", "r²SCAN single point with band energies (9 atoms, 275 k-points, bands at 132 k-points): 11 s on 16 vCPUs (AMD EPYC).", "r²SCAN single point with density of states (9 atoms, 128 k-points, 1,024-point k-mesh for the density of states): 28 s on 4 vCPUs (AMD EPYC).", "r²SCAN+SOC single point with density of states (9 atoms, 128 k-points, 1,024-point k-mesh for the density of states): 23 s on 16 vCPUs (AMD EPYC).", "Together these used 62 vCPU-minutes."]}}